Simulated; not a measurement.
{"formula": "Cs2AgPmI6", "space_group": "P-3m1", "property": "relaxed structure and formation energy", "method": {"name": "r²SCAN+rVV10", "program": "our DFT code"}, "notes": ["A learned potential took the relaxation's first steps, and DFT finished it. No distortion of lower symmetry was looked for, except any that an order of spins or orbitals brings, so the crystal may be unstable against one.", "The values with spin–orbit coupling rest on a further run, with no atom moved. All the others leave it out. In our tests on six compounds, our DFT code and VASP differed by 0.01 eV per atom on average in the coupling's effect on the formation energy.", "The hull is built from a list of measured and predicted phases of these elements, in the same method. Most of those were relaxed by a learned potential and then loosely by DFT, which in a few left the potential's cell as it was.", "The density takes Pm's mass number as 145.", "The formation energy is relative to bcc Cs, fcc Ag, double hcp Pm and solid I₂.", "Our list of phases has no other structure of this formula, so none was compared.", "Pm is calculated as trivalent, with its 4f electrons held in the core, so their moment and levels are left out. Its PAW file is pslibrary's, regenerated with an added f projector that was set by agreement with VASP.", "Holding 4f in the core leaves false steps in formation energy from one lanthanide to the next. The energy above the hull mostly cancels these steps. A frozen 4f shell overstates the lanthanides' contraction. In our r²SCAN tests against measured cells, insulators' volumes were typically 2% too large with Pr or Nd and 1 to 2% too small with Dy to Tm, against 0.5% too large with Y, La or Lu.", "Promethium has no stable isotope, so this crystal is radioactive.", "r²SCAN+rVV10 puts Cu's and Ag's filled d levels too high, so such a compound's gap is typically 1 to 2 eV too narrow, and can close.", "With spin–orbit coupling a gap in r²SCAN+rVV10 is usually too narrow, so it needn't be nearer the real one than the gap without.", "Its values with spin–orbit coupling are our DFT code's without it, plus the changes that VASP finds in r²SCAN, since our DFT code can't add it with our PAW files that hold 4f electrons in the core."], "structure": {"cell": {"a": 8.385, "c": 7.008}, "sites": [["Cs", "2d", "1/3", "2/3", 0.253], ["Ag", "1a", 0, 0, 0], ["Pm", "1b", 0, 0, 0.5], ["I", "6i", 0.1729, 0.8271, 0.7541]], "relaxed_in": "r²SCAN+rVV10", "before_relaxation": {"source": "a calculated one from the Alexandria database", "space_group": "P-3m1", "cell": {"a": 8.607, "c": 7.218}, "sites": [["Cs", "2d", "1/3", "2/3", 0.2561], ["Ag", "1a", 0, 0, 0], ["Pm", "1b", 0, 0, 0.5], ["I", "6i", 0.1691, 0.8309, 0.7509]]}}, "values": {"formation_energy_eV_per_atom": -1.46, "energy_above_hull_meV_per_atom": 0, "band_gap_eV": 2.69, "gap_is_direct": false, "least_direct_gap_eV": 2.75, "density_g_per_cm3": 4.98, "volume_Å3_per_atom": 42.67, "magnetic_order_without_4f_moments": "none", "formation_energy_with_spin_orbit_eV_per_atom": -1.443, "band_gap_with_spin_orbit_eV": 2.56, "least_direct_gap_with_spin_orbit_eV": 2.61, "dimensions_of_bonding": 3, "is_polar": false, "nearest_neighbours_Å": {"Ag–I": 3.05, "Pm–I": 3.08, "Cs–I": 4.19}, "neighbours": {"Cs": "12 I (6 at 4.19, 3 at 4.20 and 3 at 4.21 Å) [CsI₁₂ anticuboctahedron]", "Ag": "6 I at 3.05 Å and 2 Pm at 3.50 Å [AgI₆ octahedron]", "Pm": "6 I at 3.08 Å and 2 Ag at 3.50 Å [PmI₆ octahedron]", "I": "1 Ag at 3.05 Å, 1 Pm at 3.08 Å and 4 Cs (2 at 4.19, 1 at 4.20 and 1 at 4.21 Å)"}, "lowest_mixture_of_other_formulas": [{"formula": "Cs3PmI6", "space_group": "P4_2/m", "share_of_atoms": 0.667, "formation_energy_eV_per_atom": -1.774, "structure_is_by_analogy": true}, {"formula": "AgI", "space_group": "P6_3mc", "share_of_atoms": 0.2, "formation_energy_eV_per_atom": -0.269, "structure_is_from": "the Materials Project"}, {"formula": "PmI3", "space_group": "Cmcm", "share_of_atoms": 0.133, "formation_energy_eV_per_atom": -1.651, "structure_is_by_analogy": true}], "energy_above_that_mixture_meV_per_atom": -3}, "notes_on_the_results": {"notes": ["Through its 6 I, Ag shares faces with 2 Pm. Through its 6 I, Pm shares faces with 2 Ag. That count leaves out Cs.", "No moments survive from a start with parallel spins.", "The band gap is indirect, from a point near k = (0.33, 0, 0.39) to a point near k = (0, 0, 0.17). The least direct gap lies at a point near k = (0.02, 0, 0.3). Here k is in the reciprocal axes of the conventional cell.", "In VASP's r²SCAN, the gap with spin–orbit coupling is 2.59 eV, against 2.72 eV without it. Its band edges weren't searched for again with spin–orbit coupling, so its gap with that may be too wide."], "on_the_method": {"known_error": "On compounds with a large volume per atom in our tests, it missed measured formation enthalpies by 0.06 eV per atom and volumes by 1.7% on average. Its competing phases and elements may have used any of our builds. Put on one zero, their energies agreed within 0.13 meV per atom in nine of ten, but about one magnetic run in fifty ended in another state."}}, "run_times": {"relaxation_and_ground_state": ["The learned potential PET-OMat, first guess at the structure, which DFT may not use (10 atoms): 16 s on 4 vCPUs (AMD EPYC).", "Our DFT code, r²SCAN+rVV10 single point (10 atoms, 36 k-points, spin-polarised): 9 s on 4 vCPUs (AMD EPYC).", "Our DFT code, r²SCAN+rVV10 relaxation (10 atoms, 36 k-points, 6 steps): 13 s on 4 vCPUs (AMD EPYC).", "Our DFT code, r²SCAN+rVV10 relaxation (10 atoms, 150 k-points, 2 steps): 9 s on 16 vCPUs (Intel Xeon).", "Our DFT code, r²SCAN+rVV10 single point with band energies, 2 runs (10 atoms, 36 k-points): 10 s (bands at 52 k-points) and 13 s (bands at 33 k-points) on 16 vCPUs (Intel Xeon).", "Our DFT code, r²SCAN+rVV10 single point with band energies (10 atoms, 36 k-points, bands at 9 k-points): 8 s on 4 vCPUs (AMD EPYC)."]}}